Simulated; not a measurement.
{"formula": "Ca2PtRhO6", "space_group": "C2/m", "property": "infrared spectrum", "method": {"name": "PBEsol+U (U = 3.5 eV on Rh), from the harmonic vibrations at Γ and the Born charges", "program": "dft", "known_error": "In our tests of r²SCAN on 200 measured infrared and Raman lines of 41 crystals, half of the frequencies were within 1.6% and nine in ten within 7%, soft ones worst, but no intensity was compared with a measurement; none of those tests was on a magnet or was in PBEsol+U."}, "notes": ["By symmetry, the optical modes are 8Ag + 4Bg, seen in Raman spectra alone; and 5Au + 10Bu, seen in infrared spectra alone.", "Only a few kinds of bond are examined in naming a mode's motion, so it may also stretch others.", "The lines are at their harmonic, transverse frequencies. Stability away from Γ wasn't calculated. Intensities are areas, averaged over directions and for a mole of the formula as it's written. A relative one has the largest as 100, and is null where symmetry forbids the line. Brackets give the direction of the field that is absorbed. Only the main shares of the kinetic energy are given.", "The values leave out spin–orbit coupling.", "The remaining notes are on the crystal's structure and ground state.", "The magnetic orders were compared without spin–orbit coupling, which is strong on Rh, and can change which is lowest.", "r²SCAN can choose the wrong magnetic order, or give one to a crystal that really has none."], "caution": "The crystal's structure or ground state is in some doubt; see the notes after the results.", "values": {"infrared_active_lines": 15, "strongest_line_cm-1": 507, "its_intensity_km_per_mol": 1985, "total_intensity_km_per_mol": 7827, "highest_polar_longitudinal_frequency_cm-1": 683, "lines": [{"frequency_cm-1": 103, "symmetry": "Au (∥ b)", "relative_intensity": 1, "raman_active": false, "kinetic_energy": "Rh 44%, Pt 39%"}, {"frequency_cm-1": 135, "symmetry": "Bu (⊥ b)", "relative_intensity": 1, "raman_active": false, "kinetic_energy": "Pt 38%, Rh 36%, O 22%"}, {"frequency_cm-1": 149, "symmetry": "Bg", "relative_intensity": null, "raman_active": true, "kinetic_energy": "Ca 83%, O 17%"}, {"frequency_cm-1": 180, "symmetry": "Au (∥ b)", "relative_intensity": 4, "raman_active": false, "kinetic_energy": "Ca 74%, Rh 17%"}, {"frequency_cm-1": 181, "symmetry": "Bu (⊥ b)", "relative_intensity": 10, "raman_active": false, "kinetic_energy": "Ca 73%, Pt 24%"}, {"frequency_cm-1": 215, "symmetry": "Ag", "relative_intensity": null, "raman_active": true, "kinetic_energy": "Ca 94%"}, {"frequency_cm-1": 227, "symmetry": "Bu (⊥ b)", "relative_intensity": 5, "raman_active": false, "kinetic_energy": "Rh 57%, Pt 18%"}, {"frequency_cm-1": 255, "symmetry": "Ag", "relative_intensity": null, "raman_active": true, "kinetic_energy": "Ca 87%"}, {"frequency_cm-1": 263, "symmetry": "Bu (⊥ b)", "relative_intensity": 34, "raman_active": false, "kinetic_energy": "Ca 71%"}, {"frequency_cm-1": 281, "symmetry": "Ag", "relative_intensity": null, "raman_active": true, "kinetic_energy": "O 90%"}, {"frequency_cm-1": 303, "symmetry": "Bg", "relative_intensity": null, "raman_active": true, "kinetic_energy": "O 84%, Ca 16%"}, {"frequency_cm-1": 330, "symmetry": "Ag", "relative_intensity": null, "raman_active": true, "kinetic_energy": "O 96%"}, {"frequency_cm-1": 372, "symmetry": "Bu (⊥ b)", "relative_intensity": 24, "raman_active": false, "kinetic_energy": "O 82%"}, {"frequency_cm-1": 388, "symmetry": "Au (∥ b)", "relative_intensity": 18, "raman_active": false, "kinetic_energy": "O 91%"}, {"frequency_cm-1": 409, "symmetry": "Bu (⊥ b)", "relative_intensity": 4, "raman_active": false, "kinetic_energy": "O 87%"}, {"frequency_cm-1": 464, "symmetry": "Ag", "relative_intensity": null, "raman_active": true, "kinetic_energy": "O 96%"}, {"frequency_cm-1": 485, "symmetry": "Bg", "relative_intensity": null, "raman_active": true, "kinetic_energy": "O 99%", "motion": "stretches Rh–O"}, {"frequency_cm-1": 488, "symmetry": "Au (∥ b)", "relative_intensity": 35, "raman_active": false, "kinetic_energy": "O 84%", "motion": "stretches Rh–O"}, {"frequency_cm-1": 500, "symmetry": "Bu (⊥ b)", "relative_intensity": 8, "raman_active": false, "kinetic_energy": "O 80%"}, {"frequency_cm-1": 507, "symmetry": "Au (∥ b)", "relative_intensity": 100, "raman_active": false, "kinetic_energy": "O 87%", "motion": "stretches Pt–O"}, {"frequency_cm-1": 533, "symmetry": "Bu (⊥ b)", "relative_intensity": 28, "raman_active": false, "kinetic_energy": "O 84%"}, {"frequency_cm-1": 534, "symmetry": "Ag", "relative_intensity": null, "raman_active": true, "kinetic_energy": "O 99%"}, {"frequency_cm-1": 537, "symmetry": "Bg", "relative_intensity": null, "raman_active": true, "kinetic_energy": "O 100%", "motion": "stretches Pt–O"}, {"frequency_cm-1": 558, "symmetry": "Ag", "relative_intensity": null, "raman_active": true, "kinetic_energy": "O 100%", "motion": "stretches Pt–O"}, {"frequency_cm-1": 570, "symmetry": "Bu (⊥ b)", "relative_intensity": 45, "raman_active": false, "kinetic_energy": "O 88%"}, {"frequency_cm-1": 652, "symmetry": "Bu (⊥ b)", "relative_intensity": 78, "raman_active": false, "kinetic_energy": "O 91%", "motion": "stretches Pt–O and Rh–O"}, {"frequency_cm-1": 666, "symmetry": "Ag", "relative_intensity": null, "raman_active": true, "kinetic_energy": "O 100%", "motion": "stretches Pt–O and Rh–O"}]}, "structure": {"cell": {"a": 9.874, "b": 3.126, "c": 7.289, "beta": 90.42}, "sites": [["Ca", "4i", 0.2489, 0, 0.2572], ["Pt", "2a", 0, 0, 0], ["Rh", "2c", 0, 0, 0.5], ["O", "4i", 0.0776, 0, 0.7475], ["O", "4i", 0.3703, 0, 0.9554], ["O", "4i", 0.3727, 0, 0.5513]], "relaxed_in": "r²SCAN", "starting_structure": "a calculated one, made by putting other elements into a structure from the Materials Project or the Crystallography Open Database and relaxing it with the learned potential PET-OMat"}, "ground_state": {"method": "r²SCAN", "program": "dft", "energy_above_hull_meV_per_atom": 0, "magnetic_order": "antiferromagnetic"}, "notes_on_the_results": {"notes": ["In r²SCAN the gap is under 0.3 eV, so the crystal was relaxed again in PBEsol+U, with a U of 3.5 eV on Rh. These results are for that crystal, and the structure that is given is the one from which it began. The new cell is 1.3% smaller, and its gap on the k-mesh is 0.31 eV.", "The Born charges, as means over directions and each element's atoms, are 2.73 for Ca, 2.27 for Pt, 4.41 for Rh and −2.02 for O. A line's dipole needn't follow from the mean Born charges, since their principal values run from 2.28 to 3.52 for Ca, from 0.81 to 3.90 for Pt, from 0.99 to 6.42 for Rh and from −3.91 to −0.66 for O.", "The remaining notes are on the crystal's structure and ground state.", "Without a U, the gap in r²SCAN of a compound with moments on an open d shell can be several times too narrow."]}, "run_times": {"this_property": ["PBEsol+U single point, 8 runs (20 atoms, spin-polarised): from 9 s (24 k-points, light settings) to 32 s (48 k-points) on 4 vCPUs (AMD EPYC), summing to 2.4 min.", "PBEsol+U single point (20 atoms, 192 k-points, spin-polarised): 17 s on 16 vCPUs (AMD EPYC).", "PBEsol+U search for the lowest filling of the orbitals, 2 runs (20 atoms, 15 k-points, spin-polarised, light settings): 6 to 15 s each on 4 vCPUs (AMD EPYC).", "PBEsol+U relaxation (20 atoms, 80 k-points, spin-polarised, 6 steps): 20 s on 16 vCPUs (AMD EPYC).", "PBEsol+U single point with band energies, 2 runs (20 atoms, 192 k-points, spin-polarised): 23 s (bands at 39 k-points) and 35 s (bands at 178 k-points) on 16 vCPUs (AMD EPYC).", "PBEsol+U DFPT Γ-point phonons, permittivity and Born charges with their ground state (20 atoms, 192 k-points, further k-points of its own for the field's response, spin-polarised): 5.8 min on 16 vCPUs (AMD EPYC).", "Together these used 2.2 vCPU-hours."]}}